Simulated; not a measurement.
{"formula": "Mn5Fe2", "space_group": "C2/c", "property": "altermagnetism and spin splitting", "method": {"name": "r²SCAN", "program": "dft", "known_error": "Its classing of a given order agreed with a second analysis for all 137 antiferromagnets in our tests, so it is as sure as the calculated order and structure."}, "notes": ["In the calculated order, spins are parallel out to 2.45 Å, and opposed in all of the Mn1–Mn2 pairs at 2.51 Å and in all at 2.54 Å. An element's sites are numbered as they come in the structure. The real crystal's pattern can be another.", "The remaining notes are on the crystal's structure and ground state.", "r²SCAN puts the magnetic metals Cr, Fe and Co too low in energy beside many of their compounds, so one that has been made can seem unstable, most of all where that element is among its competing phases.", "r²SCAN can give a metal moments that are too large, or that the real one lacks, and can choose the wrong order.", "r²SCAN's large moments on Mn made several metals' volumes over 5% too large in our tests."], "values": {"is_altermagnet": false, "largest_spin_moment_within_a_sphere_μB": 3.58}, "structure": {"cell": {"a": 11.567, "b": 4.813, "c": 6.697, "beta": 90.88}, "sites": [["Mn", "4e", 0, 0.1538, 0.25], ["Mn", "8f", 0.1365, 0.1423, 0.9617], ["Mn", "8f", 0.2176, 0.3596, 0.3258], ["Fe", "8f", 0.0666, 0.3702, 0.6091]], "relaxed_in": "r²SCAN", "starting_structure": "a calculated one from the Alexandria database"}, "ground_state": {"method": "r²SCAN", "program": "dft", "energy_above_hull_meV_per_atom": 81, "magnetic_order": "antiferromagnetic"}, "notes_on_the_results": {"notes": ["It isn't an altermagnet, since a translation takes one spin's atoms to the other's, which makes the two spins' bands the same at every k-point. None of the orders that were searched is one."]}}